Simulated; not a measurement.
{"formula": "V6CoRh5", "space_group": "Immm", "property": "magnetic ground state among collinear orders", "method": {"name": "r²SCAN", "program": "dft", "known_error": "On metals of V to Ni other than oxides and halides in our tests, it told rightly whether a magnet has a net moment or is an antiferromagnet in 82 of 96, made strong magnets' net moments 14% too large on average, and gave moments to 13 of 22 that have no magnetic order. Its competing phases and elements may have used any of our builds. Put on one zero, their energies agreed within 0.13 meV per atom in nine of ten, but about one magnetic run in fifty ended in another state."}, "notes": ["The moments are spins alone, and a site's is that within a sphere whose radius is about 0.4 of its atom's shortest bond.", "A label such as V1 counts that element's sites, in the structure's order.", "The polarisation is averaged over about 0.1 eV.", "Moments that are too large can reverse the polarisation's sign, as they do in iron.", "r²SCAN puts the magnetic metals Cr, Fe and Co too low in energy beside many of their compounds, so one that has been made can seem unstable, most of all where that element is among its competing phases.", "In our tests r²SCAN made most magnetic metals' net moments too large, a few by over half. A weak moment can be several times too large, and even a large one may not be real."], "caution": "Some of these results are doubtful; see the notes after them.", "values": {"magnetic_order": "ferrimagnetic", "kind_of_order_is_decided_in_this_method": false, "net_moment_μB_per_formula_unit": 0.86, "magnetisation_T": 0.063, "site_moments_μB": {"V1": -0.67, "V2": 0.72, "Co": -1.21, "Rh1": 0.08, "Rh2": 0.06}, "spin_polarisation_at_fermi_level_percent": 10, "list_of_orders": [{"order": "the ground state's order (spins opposed in none of the Co–V1 pairs at 2.59 Å, all of the Co–V2 pairs at 2.59 Å and none of the V2–V2 pairs at 2.76 Å)", "energy_meV_per_magnetic_atom": 0}, {"order": "spins opposed in half of the Co–V1 pairs at 2.59 Å, none of the Co–V2 pairs at 2.59 Å and half of the V2–V2 pairs at 2.76 Å", "energy_meV_per_magnetic_atom": 2.3}, {"order": "spins opposed in none of the Co–V1 pairs at 2.59 Å, half of the Co–V2 pairs at 2.59 Å and all of the V2–V2 pairs at 2.76 Å", "energy_meV_per_magnetic_atom": 2.4}, {"order": "spins opposed in all of the Co–V1 pairs at 2.59 Å, half of the Co–V2 pairs at 2.59 Å and none of the V2–V2 pairs at 2.76 Å", "energy_meV_per_magnetic_atom": 5.1}]}, "structure": {"cell": {"a": 3.845, "b": 7.173, "c": 11.522}, "sites": [["V", "4g", 0, 0.2422, 0], ["V", "8l", 0, 0.2537, 0.3359], ["Co", "2b", 0, 0.5, 0.5], ["Rh", "2c", 0.5, 0.5, 0], ["Rh", "4i", 0, 0, 0.1643], ["Rh", "4j", 0.5, 0, 0.3323]], "relaxed_in": "r²SCAN", "starting_structure": "a calculated one from the Alexandria database"}, "ground_state": {"method": "r²SCAN", "program": "dft", "energy_above_hull_meV_per_atom": 54}, "notes_on_the_results": {"notes": ["By their coarse meshes of k-points, the list's energies can be several meV off.", "The magnetic order is undecided, since the lowest states are too close to rank with confidence. One of them has opposed spins and no net moment, and the values are for another. Spins are opposed in all of the Co–V2 pairs at 2.59 Å and in none of the Co–V1 pairs at 2.59 Å.", "This is the lowest state found from 33 collinear starts. The list's distances and energies, per V or Co atom, are from rougher runs with fewer k-points, on the structure relaxed from parallel spins. Some spins of a parallel start turned over by themselves, so there is no relaxed parallel state to compare with. The list leaves out further states, from +3.0 up."]}}